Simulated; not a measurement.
{"formula": "NaCmNb4O12", "space_group": "I4/mmm", "property": "relaxed structure and formation energy", "method": {"name": "r²SCAN", "program": "dft", "known_error": "On compounds of Pa to Cm in our tests, with or without rVV10, it missed over 50 measured formation enthalpies by 0.07 to 0.08 eV per atom and 147 volumes by 2.2% on average."}, "notes": ["DFT took every step of the relaxation. No distortion of lower symmetry was looked for, except any that an order of spins or orbitals brings, so the crystal may be unstable against one.", "The values with spin–orbit coupling rest on a further run, with no atom moved and the spins started along c. All the others leave it out. With Pa to Cm we haven't tested the coupling's effect on the formation energy against measurement, and it can differ much between functionals and between programs.", "The hull is built from a list of measured and predicted phases of these elements, in the same method. Most of those were relaxed by a learned potential and then loosely by DFT, which in a few left the potential's cell as it was.", "In our tests the cohesive energies of 22 transition metals missed by 0.4 eV per atom on average, and a compound carries its elements' errors in proportion.", "In our tests the cohesive energies of Th to Cm missed by up to 1 eV per atom.", "The density takes Cm's mass number as 247.", "A label such as O1 counts that element's sites, in the structure's order.", "The formation energy is relative to bcc Na, antiferromagnetic distorted double hcp Cm, bcc Nb and O₂ molecules.", "Nearly all the compounds of Cm from which the hull is built are copies of like elements' compounds, so a missing competing phase is likelier than usual.", "Curium has no stable isotope, so this crystal is radioactive.", "The gap in r²SCAN is typically 20 to 30% too narrow, by our tests.", "r²SCAN can choose the wrong magnetic order, or give one to a crystal that really has none."], "structure": {"cell": {"a": 5.536, "c": 15.813}, "sites": [["Na", "2a", 0, 0, 0], ["Cm", "2b", 0, 0, 0.5], ["Nb", "8g", 0, 0.5, 0.1289], ["O", "4c", 0, 0.5, 0], ["O", "4d", 0, 0.5, 0.25], ["O", "16m", 0.2432, 0.2432, 0.3864]], "relaxed_in": "r²SCAN", "before_relaxation": {"source": "a guess, made by putting other elements into another crystal's structure, with its cell estimated from like compounds, by learned potentials and a fit to DFT's volumes", "space_group": "I4/mmm", "cell": {"a": 5.54, "c": 15.81}, "sites": [["Na", "2a", 0, 0, 0], ["Cm", "2b", 0, 0, 0.5], ["Nb", "8g", 0, 0.5, 0.129], ["O", "4c", 0, 0.5, 0], ["O", "4d", 0, 0.5, 0.25], ["O", "16m", 0.2418, 0.2418, 0.386]]}}, "values": {"formation_energy_eV_per_atom": -2.944, "energy_above_hull_meV_per_atom": 62, "cohesive_energy_eV_per_atom": 6.54, "band_gap_eV": 1.85, "density_g_per_cm3": 5.71, "volume_Å3_per_atom": 13.46, "magnetic_order": "antiferromagnetic", "kind_of_order_is_decided_in_this_method": true, "net_moment_μB_per_formula_unit": 0.0, "formation_energy_with_spin_orbit_eV_per_atom": -2.938, "band_gap_with_spin_orbit_eV": 1.76, "dimensions_of_bonding": 3, "is_polar": false, "nearest_neighbours_Å": {"Nb–O": 1.92, "Cm–O": 2.62, "Na–O": 2.7}, "neighbours": {"Na": "12 O (8 at 2.70 and 4 at 2.77 Å) [NaO₁₂ cuboctahedron]", "Cm": "12 O (8 at 2.62 and 4 at 2.77 Å) [CmO₁₂ cuboctahedron]", "Nb": "6 O (1 at 1.92, 4 at 1.97 and 1 at 2.04 Å) [NbO₆ octahedron, angles 83 to 97°]", "O1": "2 Nb at 2.04 Å (180° apart), 2 Na at 2.77 Å and 2 Cm at 2.77 Å", "O2": "2 Nb at 1.92 Å (180° apart)", "O3": "2 Nb at 1.97 Å (166° apart), 1 Cm at 2.62 Å and 1 Na at 2.70 Å"}, "shortest_distances_of_other_pairs_Å": {"Na–Nb": 3.44, "Cm–Nb": 3.44, "Nb–Nb": 3.83, "Na–Cm": 3.91}, "lowest_mixture_of_other_formulas": [{"formula": "NaNb3O8", "space_group": "P2_1/c", "share_of_atoms": 0.667, "formation_energy_eV_per_atom": -2.847, "structure_is_by_analogy": true}, {"formula": "CmNbO4", "space_group": "C2/c", "share_of_atoms": 0.333, "formation_energy_eV_per_atom": -3.325, "structure_is_by_analogy": true}], "energy_above_that_mixture_meV_per_atom": 62}, "notes_on_the_results": {"notes": ["The lowest orders that were compared lie within 1 meV per magnetic atom of each other, so in this method the crystal would order only below about 10 K, if at all, unless other pairs of spins couple more strongly.", "Through its 12 O, Na shares faces with 4 Cm and 8 Nb, and corners with 4 Na. Through its 12 O, Cm shares faces with 4 Na and 8 Nb, and corners with 4 Cm. Through its 6 O, Nb shares faces with 2 Na and 2 Cm, and corners with 6 Nb (Nb–O–Nb 166 to 180°).", "Another structure of this formula, one built by analogy with a form of NaNdNb₄O₁₂, in space group Cmmm, lies 31 meV per atom above the crystal.", "The relaxed crystal is itself among the listed phases, one built by analogy with a form of NaNdNb₄O₁₂.", "Whether the band gap is direct is left open, since the calculated cell, of 36 atoms, is nearly 8 copies of a smaller one, whose bands it folds together."]}, "run_times": {"relaxation_and_ground_state": ["r²SCAN single point, 6 runs (spin-polarised): from 29 s (18 atoms, 32 k-points, light settings) to 66 s (18 atoms, 147 k-points) on 4 vCPUs (Intel Xeon), summing to 4.2 min.", "r²SCAN single point, 3 runs (spin-polarised): from 36 s (18 atoms, 256 k-points) to 62 s (36 atoms, 128 k-points) on 16 vCPUs (Intel Xeon), summing to 2.5 min.", "r²SCAN relaxation (18 atoms, 32 k-points, spin-polarised, 5 steps): 1.9 min on 4 vCPUs (Intel Xeon).", "r²SCAN single point with band energies, 3 runs (36 atoms, spin-polarised): from 41 s (16 k-points, bands at 11 k-points) to 2.2 min (128 k-points, bands at 32 k-points) on 16 vCPUs (Intel Xeon), summing to 4.6 min.", "r²SCAN+SOC single point with band energies (36 atoms, 16 k-points, bands at 11 k-points): 6.4 min on 16 vCPUs (Intel Xeon).", "Together these used 4.0 vCPU-hours."]}}